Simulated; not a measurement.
{"formula": "Ni3PtGa3Al", "space_group": "R3", "property": "orbital make-up of the electronic states", "method": {"name": "r²SCAN, with Löwdin's projections of the states", "program": "our DFT code", "known_error": "In our tests on 61 crystals, our DFT code and VASP agreed within 0.05 eV on a centre and 1 point on a share nine times in ten, but another choice of orbitals often changes a share by 10 to 60% of itself, and typically moves a centre by 0.1 eV, or by 0.3 for an early metal's d and 0.7 for a metal's p."}, "notes": ["Our DFT code projects the states on free atoms' orbitals, made orthogonal by Löwdin's method, and our own script averages over energy, so counts and shares are approximate.", "A shell's centre is the mean energy of the middle 80% of its filled states, over all its element's atoms, and its marks are the means around their 10% and 90% points. Its count includes its share of the bonds, so a formally empty shell has one too.", "Energies are from the Fermi level, and states are counted down to −12 eV, or −17 for Ga 4s, Ga 4p and Al 3p. A shell may have gaps between its marks, so its centre is a mean and needn't be a level. Weight in a distant band can pull a mark far out, and the centre too.", "Densities of states are of both spins, and are converged to about 5%, except beside narrow peaks and in dips. Those at the Fermi level are averaged over about 0.1 eV, so beside a steep edge they take in its tail.", "The rest of the states lies in shells that aren't named, such as most elements' outer s, or in no orbital, as between the atoms. Most metals' empty p shells aren't projected on, so their neighbours' counts and shares take in part of that weight.", "These states are calculated without spin–orbit coupling, which would split Pt 5d."], "values": {"filled_shells": {"Ni 3d": {"electrons_per_atom": 8.9, "centre_eV": -1.89, "lower_mark_eV": -3.4, "upper_mark_eV": -0.8}, "Pt 5d": {"electrons_per_atom": 9.0, "centre_eV": -4.17, "lower_mark_eV": -6.2, "upper_mark_eV": -1.7}, "Ga 4s": {"electrons_per_atom": 1.1, "centre_eV": -7.21, "lower_mark_eV": -10.5, "upper_mark_eV": -2.2}, "Ga 4p": {"electrons_per_atom": 2.3, "centre_eV": -4.34, "lower_mark_eV": -8.7, "upper_mark_eV": -1.0}, "Al 3p": {"electrons_per_atom": 2.2, "centre_eV": -4.23, "lower_mark_eV": -9.0, "upper_mark_eV": -0.9}}, "states_at_the_fermi_level_per_eV_per_atom": 0.28, "mean_states_per_eV_per_atom_in_ranges_from_the_fermi_level": {"−1.5 to 0 eV": 0.99, "−0.3 to 0 eV": 0.49, "0 to 0.3 eV": 0.17, "0 to 1.5 eV": 0.23}, "shares_at_the_fermi_level_percent": {"Ni 3d": 47, "Ga 4p": 24, "Al 3p": 8, "Pt 5d": 8, "Ga 4s": 5, "the rest": 8}, "states_at_the_fermi_level_per_eV_per_atom_of_its_element": {"Ni 3d": 0.35, "Pt 5d": 0.17, "Ga 4s": 0.037, "Ga 4p": 0.18, "Al 3p": 0.18}}, "structure": {"cell": {"a": 6.62, "c": 8.173}, "sites": [["Ni", "9b", 0.0248, 0.7638, 0], ["Pt", "3a", 0, 0, 0.5203], ["Ga", "9b", 0.1011, 0.4028, 0.4396], ["Al", "3a", 0, 0, 0.2174]], "relaxed_in": "r²SCAN", "starting_structure": "a calculated one, made by putting other elements into a structure from the Materials Project or the Crystallography Open Database and relaxing it with the learned potential PET-OMat"}, "ground_state": {"method": "r²SCAN", "program": "our DFT code", "energy_above_hull_meV_per_atom": 55, "magnetic_order": "none"}, "notes_on_the_results": {"notes": ["Within 1.5 eV of the Fermi level the density of states, per eV and atom and averaged over about 0.1 eV, is highest (2.22) at −1.45 eV. It stays above half of that from −2.63 to −0.98 eV, which reaches beyond those 1.5 eV. Within 1.5 eV of the Fermi level it is lowest (0.13) at +0.30 eV."]}, "run_times": {"this_property": ["Our DFT code, r²SCAN single point with density of states (8 atoms, 8×8×8 k-mesh, 14×14×14 k-mesh for the density of states): 34 s on 16 vCPUs (AMD EPYC)."]}}